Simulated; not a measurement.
{"formula": "V3Ni12Al", "space_group": "P-6m2", "property": "magnetic moments under pressure", "method": {"name": "r²SCAN, from cells of slightly less and more volume with the shape and atoms relaxed, at 0 K", "program": "dft", "known_error": "In our tests of r²SCAN on three strongly magnetic metals, the net moment's fall with pressure was within 12% of the measured one in two of them, but three times too small in YFe₂, and in 29 crystals whose d ln m/d ln V was 1 or more, another meta-GGA found no magnetic order in half, and typically differed by a factor of two in the rest."}, "notes": ["The remaining notes are on the crystal's structure and ground state.", "r²SCAN can give a metal moments that are too large, or that the real one lacks, and can choose the wrong order."], "values": {"log_moment_slope_with_log_volume": 3.68, "hydrostatic_bulk_modulus_GPa": 227}, "structure": {"cell": {"a": 4.97, "c": 8.142}, "sites": [["V", "1a", 0, 0, 0], ["V", "2h", "1/3", "2/3", 0.2509], ["Ni", "3j", 0.5017, 0.4983, 0], ["Ni", "3k", 0.165, 0.835, 0.5], ["Ni", "6n", 0.8351, 0.1649, 0.2473], ["Al", "1f", "2/3", "1/3", 0.5]], "relaxed_in": "r²SCAN", "starting_structure": "a calculated one, made by putting other elements into a structure from the Materials Project or the Crystallography Open Database and relaxing it with the learned potential PET-OMat"}, "ground_state": {"method": "r²SCAN", "program": "dft", "energy_above_hull_meV_per_atom": 13, "magnetic_order": "ferromagnetic"}, "notes_on_the_results": {"notes": ["With 2% less and more volume (steps of 0.02 in ln V), and the shape and atoms relaxed, in the same magnetic order, the pressure changes by +4.75 and −4.32 GPa, which is a bulk modulus of 227 GPa. Each 1% of volume changes a by 0.34% and c by 0.32%.", "The integral of the spin density's size, which is 0.14 μB per atom, changes by −7.10% when squeezed and by +7.61% when stretched, so d ln m/d ln V is 3.68. The net moment changes by −0.065 and +0.062 μB per formula unit."]}, "run_times": {"this_property": ["r²SCAN relaxation in a fixed cell, 5 runs (16 atoms, 600 k-points, spin-polarised): from 20 s (1 step) to 91 s (3 steps) on 16 vCPUs, summing to 4.9 min."]}}